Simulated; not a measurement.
{"formula": "Lu2Nb2O7", "space_group": "Fd-3m", "property": "electric field gradients and quadrupole couplings", "method": {"name": "r²SCAN", "program": "dft", "known_error": "In our tests on 74 crystals, none a known magnet or with a U, 83 quadrupole couplings lay typically 10% from the measured ones, but small ones can be far off, and in four salts with nearly degenerate d orbitals Fe's Mössbauer splittings were mostly 1.6 to 3 times too large."}, "notes": ["The gradients are for atoms at rest. Vzz is the tensor's principal value of largest size. A coupling is the size of eQVzz/h, for the isotope's tabulated quadrupole moment Q (Stone, IAEA, INDC(NDS)-0833, 2021). A site's number counts its element's sites in the structure's order.", "Spin–orbit coupling is left out, which can move the gradients at and beside Lu. In our tests it moved some heavy elements' by next to nothing, and Bi's in Bi₂Se₃ by over half.", "The remaining notes are on the crystal's structure and ground state.", "Without a U, r²SCAN can turn an insulating oxide or halide with moments into a metal.", "r²SCAN can give a metal moments that are too large, or that the real one lacks, and can choose the wrong order."], "caution": "Some of these results are doubtful; see the notes after them.", "structure": {"origin_choice": 2, "cell": {"a": 10.206}, "sites": [["Lu", "16c", 0, 0, 0], ["Nb", "16d", 0.5, 0.5, 0.5], ["O", "8a", 0.125, 0.125, 0.125], ["O", "48f", 0.4039, 0.125, 0.125]], "relaxed_in": "r²SCAN", "starting_structure": "a calculated one from the Materials Project"}, "values": {"sites": {"Lu": {"Vzz_1e21_V_per_m2": -23.4, "asymmetry": 0.13, "isotope": "175Lu", "quadrupole_coupling_size_MHz": 1972, "highest_NQR_line_MHz": 422}, "Nb": {"Vzz_1e21_V_per_m2": 4.22, "asymmetry": 0.61, "Vzz_axis": "at 71° to its shortest bond (to O)", "isotope": "93Nb", "quadrupole_coupling_size_MHz": 32.7, "highest_NQR_line_MHz": 5.28}, "O1": {"Vzz_1e21_V_per_m2": 0.06, "asymmetry": 0.0, "isotope": "17O", "quadrupole_coupling_size_MHz": 0.037, "highest_NQR_line_MHz": 0.011}, "O2": {"Vzz_1e21_V_per_m2": -0.28, "asymmetry": 0.25, "isotope": "17O", "quadrupole_coupling_size_MHz": 0.175, "highest_NQR_line_MHz": 0.052}}}, "ground_state": {"method": "r²SCAN", "program": "dft", "energy_above_hull_meV_per_atom": 89, "magnetic_order": "antiferromagnetic"}, "notes_on_the_results": {"notes": ["By Löwdin's projections, Nb's d orbitals hold 3.17 electrons, and dxy + dx²−y² − (dxz + dyz)/2 − dz² is −0.49, with z along the axis of Vzz. These counts move charge from anions to cations, so they compare only between sites with like neighbours, and to about 0.03 electron. A positive imbalance makes Vzz more positive, but uneven p orbitals, which aren't counted, often outweigh it.", "At Lu, O1 and O2, a coarser mesh of k-points may change the gradient by up to a quarter, or by 0.04 × 10²¹ V/m² where it is small.", "The gradients are those of the magnetic state, whose order, uneven filling of the orbitals or slight distortion can give a site a gradient or an asymmetry that the structure's symmetry forbids. Where it makes a site's atoms differ, the largest is given. Vzz runs from −0.28 to +0.14 at O2. An NQR line leaves out the hyperfine field of that order, which would split it.", "The remaining notes are on the crystal's structure and ground state.", "In its magnetic order, a distortion strains the crystal by up to 0.4% and shifts atoms by up to 0.01 Å, which is averaged out in the structure that is given."]}, "run_times": {"this_property": ["r²SCAN single point with electric field gradients, 2 runs (22 atoms, spin-polarised): 79 s (7×7×7 k-mesh) and 2.3 min (9×9×9 k-mesh) on 16 vCPUs.", "r²SCAN single point (22 atoms, 7×7×7 k-mesh, spin-polarised): 91 s on 16 vCPUs (AMD EPYC).", "Together these used 82 vCPU-minutes."]}}